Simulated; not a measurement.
{"formula": "Ca2ScInO5", "space_group": "Cmc2_1", "property": "spin–orbit splittings at the band edges", "method": {"name": "r²SCAN with spin–orbit coupling", "program": "dft", "known_error": "In our tests on 11 semiconductors with no atom heavier than tellurium, r²SCAN's split-off energies were typically 5% under the measured ones (in Carrier and Wei, arXiv:cond-mat/0403409), while its gaps are usually too narrow, and its spin splittings have had only one test against measurement (Sakano et al., arXiv:1205.3005)."}, "notes": ["The bands, and so the gap, were made self-consistent with spin–orbit coupling, with no atom moved.", "Coordinates of k are in the reciprocal axes of the conventional cell.", "The remaining notes are on the crystal's structure and ground state.", "The gap in r²SCAN is typically 20 to 30% too narrow, by our tests."], "structure": {"cell": {"a": 3.357, "b": 13.071, "c": 11.051}, "sites": [["Ca", "4a", 0, 0.0868, 0], ["Ca", "4a", 0, 0.1494, 0.4036], ["Sc", "4a", 0, 0.4632, 0.2192], ["In", "4a", 0, 0.2352, 0.6558], ["O", "4a", 0, 0.0686, 0.6255], ["O", "4a", 0, 0.2647, 0.0158], ["O", "4a", 0, 0.2973, 0.2769], ["O", "4a", 0, 0.3941, 0.6491], ["O", "4a", 0, 0.4888, 0.8898]], "relaxed_in": "r²SCAN", "starting_structure": "a calculated one from the Alexandria database"}, "values": {"r²SCAN_gap_without_the_coupling_eV": 3.4, "r²SCAN_gap_with_the_coupling_eV": 3.4, "valence_top_at": "near k = (0.28, 0, 0)", "conduction_bottom_at": "Γ", "valence_spin_splitting_meV": 1, "conduction_spin_splitting_meV": 0, "conduction_spin_splitting_coefficient_α_eV_Å": "under 0.05"}, "ground_state": {"method": "r²SCAN", "program": "dft", "energy_above_hull_meV_per_atom": 105, "magnetic_order": "none"}, "notes_on_the_results": {"notes": ["Without the coupling, neither edge is a threefold level that lies clear of the other bands, so no split-off energy is given.", "Spins at the valence edge: the band's two branches lie within 1 meV of each other. The edge is a valley away from the k-points at which time reversal makes them meet, so it has no linear coefficient.", "Spins at the conduction edge: the band's two branches lie within 1 meV of each other. Near Γ they have no splitting that is linear in k, or one with a coefficient under 0.05 eV Å. The fit gives about 0.014, which is too small to be resolved here."]}, "run_times": {"this_property": ["r²SCAN+SOC single point with band energies (18 atoms, 48 k-points, with a search for the band edges over many further k-points): 49 s on 16 vCPUs (AMD EPYC)."]}}